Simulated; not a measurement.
{"formula": "NbI5", "space_group": "P-1", "property": "an insulator's gap by self-consistent GW, the same whatever the starting functional", "method": {"name": "QSGW, starting from the crystal as relaxed in r²SCAN+rVV10", "program": "VASP 6.6.1; our DFT code", "as_run": ["QSGW, by VASP on top of our DFT code's G₀W₀, on the structure that r²SCAN+rVV10 relaxed in our DFT code, without spin–orbit coupling or phonons. Starting from HSE06, the levels and orbitals are iterated in both G and the screening."], "by_quantity": ["band gap, least direct gap: QSGW"], "in_general": "Quasiparticle self-consistent GW iterates the levels and orbitals until they reproduce themselves, so it doesn't depend on the starting functional. Its screening lacks the attraction between electrons and holes and is too weak, so its gaps were 0.55 eV wider than measured ones on average over 154 crystals (Großmann and colleagues, 2025). Spin–orbit coupling and phonons, which both narrow gaps, are left out. Our DFT code calculates the first step and VASP the further cycles. Our own scripts extrapolate the first step in plane waves and k-points, add the cycles' change, corrected for their coarse mesh, and interpolate onto denser bands."}, "notes": ["QSGW, by VASP on top of our DFT code's G₀W₀, on the structure that r²SCAN+rVV10 relaxed in our DFT code, without spin–orbit coupling or phonons. Starting from HSE06, the levels and orbitals are iterated in both G and the screening."], "structure": {"cell": {"a": 7.031, "b": 7.623, "c": 10.353, "alpha": 108.98, "beta": 90.95, "gamma": 116.28}, "sites": [["Nb", "2i", 0.1069, 0.2231, 0.2236], ["I", "2i", 0.0759, 0.8129, 0.558], ["I", "2i", 0.1272, 0.6113, 0.85], ["I", "2i", 0.2479, 0.1897, 0.9542], ["I", "2i", 0.3167, 0.0052, 0.2507], ["I", "2i", 0.4606, 0.592, 0.3369]], "relaxed_in": "r²SCAN+rVV10", "starting_structure": "a measured one from the Crystallography Open Database"}, "values": {"band_gap_by_QSGW_in_eV": 1.66, "least_direct_gap_by_QSGW_in_eV": 1.79}, "notes_on_the_results": {"notes": ["Band gap by QSGW: 1.66 eV, indirect, from Γ to a point near k = (0.33, 0.14, −0.34). The least direct gap is 1.79 eV, at Γ. Here k is in the reciprocal axes of the conventional cell.", "Between the two edge states HSE06 gives a gap of 1.30 eV, one step of GW from it gives 1.66 and QSGW gives 1.66.", "Spin–orbit coupling narrows r²SCAN's gap by 0.28 eV, which isn't included."], "on_the_method": {"caveats": ["The numerical error is about ±0.20 eV, its largest part from the wide broadening with which the cycles were run."], "uncertainty_of_the_calculation": {"band gap": "0.2 eV"}}}, "run_times": {"this_calculation": ["Our DFT code, G₀W₀@HSE06 quasiparticle energies with their ground state (12 atoms, 4 k-points, 1,147 bands, 100 eV screening cutoff): 77 s on 4 vCPUs (AMD EPYC).", "Our DFT code, G₀W₀@HSE06 quasiparticle energies with their ground state (12 atoms, 12 k-points, 1,147 bands, 100 eV screening cutoff): 87 s on 60 vCPUs (AMD EPYC).", "Our DFT code, G₀W₀@r²SCAN quasiparticle energies with their ground state, 2 runs (12 atoms, 2 k-points): 22 s (1,147 bands, 100 eV screening cutoff) and 36 s (1,227 bands, 105 eV screening cutoff) on 4 vCPUs (AMD EPYC).", "Our DFT code, G₀W₀@r²SCAN quasiparticle energies with their ground state (12 atoms, 2 k-points, 2,322 bands, 165 eV screening cutoff): 32 s on 16 vCPUs (AMD EPYC).", "Our DFT code, G₀W₀@r²SCAN quasiparticle energies with their ground state (12 atoms, 2 k-points, 4,496 bands, 260 eV screening cutoff): 2.4 min on 60 vCPUs (AMD EPYC).", "Our DFT code, r²SCAN+rVV10 single point with band energies (12 atoms, 60 k-points, bands at 6 k-points): 8 s on 16 vCPUs (AMD EPYC).", "Our DFT code, r²SCAN single point (12 atoms, 24 k-points): 13 s on 4 vCPUs (AMD EPYC).", "Our DFT code, r²SCAN single point (12 atoms, 90 k-points): 9 s on 16 vCPUs (AMD EPYC).", "Our DFT code, r²SCAN single point with band energies, 4 runs (12 atoms, 60 k-points): from 9 s (bands at 15 k-points) to 19 s (bands at 190 k-points) on 16 vCPUs (AMD EPYC), summing to 49 s.", "Our DFT code, r²SCAN+SOC single point with band energies (12 atoms, 48 k-points, with a search for the band edges over many further k-points): 31 s on 16 vCPUs (AMD EPYC)."]}}